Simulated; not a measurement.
{"formula": "Ti6SiN4", "space_group": "Cmcm", "property": "electric field gradients and quadrupole couplings", "method": {"name": "r²SCAN", "program": "dft", "known_error": "In our tests on 74 crystals, 83 quadrupole couplings of various elements lay typically 10% from the measured ones, and within 25% four times in five, though small ones can be far off."}, "notes": ["The gradients are for atoms at rest. Vzz is the tensor's principal value of largest size. A coupling is the size of eQVzz/h, for the isotope's tabulated quadrupole moment Q (Stone, IAEA, INDC(NDS)-0833, 2021). A site's number counts its element's sites in the structure's order."], "caution": "Some of these results are doubtful; see the notes after them.", "values": {"sites": {"Ti1": {"Vzz_1e21_V_per_m2": -3.9, "asymmetry": 0.24, "isotope": "49Ti", "quadrupole_coupling_size_MHz": 23.3, "highest_NQR_line_MHz": 4.97}, "Ti2": {"Vzz_1e21_V_per_m2": 3.6, "asymmetry": 0.0, "isotope": "49Ti", "quadrupole_coupling_size_MHz": 21.5, "highest_NQR_line_MHz": 4.61}, "Ti3": {"Vzz_1e21_V_per_m2": -0.61, "asymmetry": 0.24, "isotope": "49Ti", "quadrupole_coupling_size_MHz": 3.62, "highest_NQR_line_MHz": 0.771}, "Ti4": {"Vzz_1e21_V_per_m2": -2.18, "asymmetry": 0.83, "isotope": "49Ti", "quadrupole_coupling_size_MHz": 13.0, "highest_NQR_line_MHz": 2.59}, "Si": {"Vzz_1e21_V_per_m2": 1.45, "asymmetry": 0.6}, "N1": {"Vzz_1e21_V_per_m2": 0.56, "asymmetry": 0.84, "Vzz_axis": "along a", "isotope": "14N", "quadrupole_coupling_size_MHz": 0.274, "highest_NQR_line_MHz": 0.264}, "N2": {"Vzz_1e21_V_per_m2": -1.19, "asymmetry": 0.1, "Vzz_axis": "towards a neighbouring Ti", "isotope": "14N", "quadrupole_coupling_size_MHz": 0.591, "highest_NQR_line_MHz": 0.457}}}, "structure": {"cell": {"a": 3.082, "b": 10.076, "c": 15.72}, "sites": [["Ti", "4a", 0, 0, 0], ["Ti", "4c", 0, 0.1411, 0.25], ["Ti", "8f", 0, 0.2768, 0.5818], ["Ti", "8f", 0, 0.4596, 0.1499], ["Si", "4c", 0, 0.8338, 0.25], ["N", "8f", 0, 0.0893, 0.1212], ["N", "8f", 0, 0.3616, 0.0384]], "relaxed_in": "r²SCAN", "starting_structure": "a calculated one from the Alexandria database"}, "ground_state": {"method": "r²SCAN", "program": "dft", "energy_above_hull_meV_per_atom": 35, "magnetic_order": "none"}, "notes_on_the_results": {"notes": ["By Löwdin's projections, N1's p orbital along the axis of Vzz holds 1.41 electrons, and the two across it 1.43 each on average; N2's p orbital along the axis of Vzz holds 1.43 electrons, and the two across it 1.42 each on average. These counts move charge from anions to cations, so they compare only between sites with like neighbours, and to about 0.03 electron. In our tests an imbalance of under 0.2 electron followed the gradient poorly.", "At Ti1, Ti2, Ti3, Ti4 and Si, a coarser mesh of k-points may change the gradient by up to a quarter, or by 0.04 × 10²¹ V/m² where it is small.", "Where the asymmetry is near 1, Vzz's sign and axis say little."]}, "run_times": {"this_property": ["r²SCAN single point with electric field gradients, 2 runs (22 atoms): 14 s (384 k-points) and 26 s (768 k-points) on 16 vCPUs (AMD EPYC).", "r²SCAN single point (22 atoms, 384 k-points): 23 s on 16 vCPUs (AMD EPYC).", "Together these used 17 vCPU-minutes."]}}